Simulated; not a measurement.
{"formula": "EuNiGe2", "space_group": "Cmcm", "property": "a calculation that gave no result", "of": {"calculation": "the Boltzmann equation for a magnet"}, "method": {"name": "An attempt at harmonic phonons and their coupling to each spin's electrons by linear response in PBEsol, without spin–orbit coupling, and then at the Boltzmann equation", "program": "dft"}, "notes": ["The remaining notes are on the crystal's structure and ground state.", "r²SCAN puts Eu's filled 4f levels too high, which narrows the gap of a compound of divalent Eu or closes it, and its volume can be 5% too small. It also binds trivalent Eu too weakly, by about 0.6 eV for each Eu atom beyond its usual error, in our test against measurement.", "r²SCAN can choose the wrong magnetic order in a metal."], "structure": {"cell": {"a": 4.279, "b": 16.82, "c": 4.162}, "sites": [["Eu", "4c", 0, 0.1082, 0.25], ["Ni", "4c", 0, 0.318, 0.25], ["Ge", "4c", 0, 0.4564, 0.25], ["Ge", "4c", 0, 0.75, 0.25]], "relaxed_in": "r²SCAN", "starting_structure": "a calculated one from the Materials Project"}, "ground_state": {"method": "r²SCAN", "program": "dft", "energy_above_hull_meV_per_atom": 0, "magnetic_order": "antiferromagnetic"}, "notes_on_the_results": {"notes": ["It was stopped before it finished."]}, "run_times": {"this_calculation": ["PBEsol single point (16 atoms, 36 k-points, spin-polarised): 32 s on 4 vCPUs (Intel Xeon).", "PBEsol single point (16 atoms, 360 k-points, spin-polarised): 49 s on 16 vCPUs (AMD EPYC).", "PBEsol relaxation (16 atoms, 147 k-points, spin-polarised, 6 steps): 25 s on 16 vCPUs (AMD EPYC).", "PBEsol DFPT electron–phonon coupling with its ground state and Boltzmann resistivity, unfinished (16 atoms, 162 k-points, 6-point q-mesh, spin-polarised): 20 h on 60 vCPUs (Intel Xeon).", "Together these used 1200 vCPU-hours."]}}